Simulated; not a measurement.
{"subject": "Segregation of Si to the coincidence interface of Mo(110) with Ru(0001)", "series": ["Guests at the coincidence interface of Mo(110) with Ru(0001), in which the guest changes", "Si at the interfaces of Mo (bcc), in which the other material or the faces that meet changes"], "method": "Plane-wave PAW r²SCAN, at a cutoff of 450 eV, with no spin–orbit coupling, zero-point energy or entropy. The periodic cell has 154 sites and one guest for every 1.05 nm² of the interface, 9.5 Å from its images. Its size is fixed, and its second interface, whose atoms are held, is 13.3 Å away across the Mo. The learned potential PET-MAD proposed forms at the interface from 84 starts. r²SCAN relaxed 7 of those forms, mostly the likeliest to be lowest. The perfect crystal, in a cell of 128 sites, was searched likewise. The starts had the guest both on sites and in holes, and an atom that it replaces goes to the perfect crystal. A guest beside a vacancy wasn't tried, and a large one may lie lower there. Nor was it tried on the sites of the Ru or inside that, where it may lie lower. Relaxations ran to 0.015 eV/Å, looser than the program's default, on 4 k-points with a Gaussian smearing of 0.25 eV. Each energy is a single point on 24 k-points, at a smearing of 0.15 eV, with a search for lower electronic states, extrapolated to no smearing. In those the program solves a few k-points and interpolates to the rest, which isn't its default, and the search's trials take a coarser mesh. The other cells' meshes are about as dense. The other methods are such single points on r²SCAN's lowest structures, scaled to their own volume of Mo: PBEsol (360 eV, lengths × 0.9932) and RPBE (360 eV, lengths × 1.008). Neighbours are an element's atoms up to 1.25 times as far as its nearest. A segregation energy is a form's energy less that of the guest's lowest form in the perfect crystal, so a negative one means that the interface binds it. Whether the guest would dissolve or precipitate isn't tested.", "known_errors": "In our tests on 6 cases at interfaces, twice the area moved the lowest segregation energy by 0.04 eV on average (8% of the mean size, and at most 0.11 eV), and the change in the work of separation by 0.07 eV on average (8% of the mean size, and at most 0.18 eV). Harder searches on other potentials found a form over 0.05 eV lower, in the bulk or at the interface, in none of 20 random cases, and on the faces in 4 of 20. None of those tests had a compound wire or SiO2. ", "lab_check": "Too few measurements could be compared to pass or fail our segregation energies at interfaces. Against the only one, a loosely measured enthalpy at Al's interface with Al₂O₃, r²SCAN bound the guest too weakly, by 57% of the measured size.", "clean_interface": {"method": "r²SCAN", "surface_cells_of_wire_and_partner": [15, 16], "angle_between_their_shortest_lattice_vectors_deg": 24.7, "wire_strain_percent": 0, "partner_principal_strains_percent": [3.0, 0.9], "wire_thickness_A": 13.3, "partner_thickness_A": 8.6, "wire_atoms_in_a_full_layer": 15, "wire_atoms_added_at_the_interface": 0, "wires_outer_layers": [{"atoms": 15, "spacing_from_the_partners_first_layer_A": 2.27}], "pairs_across_the_interface": {"Mo-Ru": {"shortest_A": 2.43, "within_3.6_A": {"pairs_per_nm2": 51.3, "mean_A": 2.94}}}, "work_of_separation_J_m2": 4.95, "work_of_parting_one_layer_within_the_wire_J_m2": 5.99, "found_by": "learned potentials' searches over translations and the number of the wire's atoms, with the lowest forms relaxed in r²SCAN. The orientation and termination were chosen, and the interface was kept sharp."}, "in_the_perfect_crystal": [{"form": "in place of Mo", "r²SCAN": {"site_without_the_guest": {"neighbours": "14 Mo at a mean 2.91 Å", "Voronoi_volume_A3": 15.6}, "guest_to_neighbours_A": {"Mo": [2.74, 2.74, 2.74, 2.74, 2.74, 2.74, 2.74, 2.74, 3.11, 3.11, 3.11, 3.11, 3.11, 3.11]}, "guest_Voronoi_volume_A3": 15.6, "largest_move_of_the_host_A": 0.04, "guest_Bader_charge_e": -0.56}}], "at_the_interface": [{"form": "in place of Mo, 1.1 Å from the plane", "such_places_per_nm2": 1.9, "r²SCAN": {"site_without_the_guest": {"neighbours": "1 Ru at a mean 2.43 Å and 10 Mo at a mean 2.90 Å", "Voronoi_volume_A3": 15.9}, "guest_to_neighbours_A": {"Ru": [2.42], "Mo": [2.56, 2.57, 2.69, 2.71, 2.74, 2.74, 2.94, 2.94, 3.08, 3.14]}, "guest_Voronoi_volume_A3": 15.0, "largest_move_of_the_host_A": 0.22, "guest_Bader_charge_e": -0.37, "segregation_energy_eV": -0.58}}, {"form": "in place of Mo, 1.1 Å from the plane (the roomiest site)", "such_places_per_nm2": 0.95, "r²SCAN": {"site_without_the_guest": {"neighbours": "1 Ru at a mean 2.43 Å and 10 Mo at a mean 2.90 Å", "Voronoi_volume_A3": 15.9}, "guest_to_neighbours_A": {"Ru": [2.39], "Mo": [2.55, 2.59, 2.72, 2.72, 2.73, 2.73, 2.95, 2.95, 3.05, 3.19]}, "guest_Voronoi_volume_A3": 15.0, "largest_move_of_the_host_A": 0.22, "guest_Bader_charge_e": -0.33, "segregation_energy_eV": -0.53}}, {"form": "in place of Mo, 1.2 Å from the plane", "such_places_per_nm2": 0.95, "r²SCAN": {"site_without_the_guest": {"neighbours": "3 Ru at a mean 2.78 Å and 10 Mo at a mean 2.89 Å", "Voronoi_volume_A3": 15.6}, "guest_to_neighbours_A": {"Ru": [2.42, 2.93, 2.94], "Mo": [2.63, 2.74, 2.75, 2.75, 2.77, 2.77, 2.9, 3.06, 3.06, 3.25]}, "guest_Voronoi_volume_A3": 15.1, "largest_move_of_the_host_A": 0.15, "guest_Bader_charge_e": -0.22, "segregation_energy_eV": -0.33}}, {"form": "in place of Mo, 1.1 Å from the plane", "such_places_per_nm2": 1.9, "r²SCAN": {"site_without_the_guest": {"neighbours": "2 Ru at a mean 2.72 Å and 10 Mo at a mean 2.90 Å", "Voronoi_volume_A3": 15.7}, "guest_to_neighbours_A": {"Ru": [2.42], "Mo": [2.6, 2.64, 2.7, 2.72, 2.73, 2.75, 2.98, 3.05, 3.07, 3.2]}, "guest_Voronoi_volume_A3": 15.2, "largest_move_of_the_host_A": 0.18, "guest_Bader_charge_e": -0.3, "segregation_energy_eV": -0.33}}, {"form": "in place of Mo, 1.1 Å from the plane (the tightest site)", "such_places_per_nm2": 1.9, "r²SCAN": {"site_without_the_guest": {"neighbours": "3 Ru at a mean 2.77 Å and 10 Mo at a mean 2.89 Å", "Voronoi_volume_A3": 15.3}, "guest_to_neighbours_A": {"Ru": [2.52, 2.73, 2.9], "Mo": [2.67, 2.67, 2.68, 2.69, 2.74, 2.75, 3.06, 3.17, 3.18, 3.23]}, "guest_Voronoi_volume_A3": 15.1, "largest_move_of_the_host_A": 0.1, "guest_Bader_charge_e": -0.31, "segregation_energy_eV": -0.32}}, {"form": "in place of Mo, 1.1 Å from the plane", "such_places_per_nm2": 1.9, "r²SCAN": {"site_without_the_guest": {"neighbours": "3 Ru at a mean 2.82 Å and 10 Mo at a mean 2.90 Å", "Voronoi_volume_A3": 15.6}, "guest_to_neighbours_A": {"Ru": [2.45, 2.95], "Mo": [2.67, 2.68, 2.68, 2.69, 2.7, 2.76, 3.01, 3.15, 3.16, 3.2]}, "guest_Voronoi_volume_A3": 15.3, "largest_move_of_the_host_A": 0.12, "guest_Bader_charge_e": -0.29, "segregation_energy_eV": -0.31}}], "lowest_form": {"segregation_energy_eV": {"r²SCAN": -0.58, "PBEsol": -0.54, "RPBE": -0.58}, "agreement": "The methods agree on the sign. In r²SCAN, PBEsol and RPBE the interface binds the guest. They span 0.04 eV, or 7% of the largest."}, "cohesion": {"method": "The cell is parted between its two materials by 13 Å of vacuum, with a dipole correction, and relaxed. The change in the work of separation is the guest's energy on the faces less that in its lowest form at the interface (Rice and Wang's measure), so a positive one strengthens it and a negative one embrittles it. This is ideal brittle parting, with no plasticity, and it matters only as far as the guest gathers there. r²SCAN relaxed 3 of the potential's forms on the faces. The two materials stay joined at the cell's second interface.", "lab_check": "This sort missed its lab check, of the sign of a guest's effect on adhesion. With the guest in the lowest form that counted on either face, r²SCAN (in some cases r²SCAN+rVV10) had the right sign in 12 of 13 cases where it lowers a measured adhesion, and in 6 of 11 where it raises one (3 of 11 before we found values on oxides' faces unsound, and stopped counting them). With the guest kept on the wire's face those were 9 of 13 and 9 of 11. Most of the measurements are loose, and a bare face can be far more reactive than a real one.", "with_the_guest_on_the_face_of_the_wire": {"form": "in place of Mo, in the outermost plane of the face of Mo", "r²SCAN": {"site_without_the_guest": {"neighbours": "10 Mo at a mean 2.87 Å"}, "guest_to_neighbours_A": {"Mo": [2.7, 2.7, 2.71, 2.71, 2.71, 2.71, 3.05, 3.05, 3.12, 3.12]}, "largest_move_of_the_host_A": 0.05, "guest_Bader_charge_e": -0.6, "change_in_work_function_eV": -0.04, "segregation_energy_eV": -1.18}, "change_in_work_of_separation_eV_per_guest": {"r²SCAN": -0.59, "PBEsol": -0.54, "RPBE": -0.52}, "at_this_coverage": {"r²SCAN": {"J_m2": -0.09, "percent_of_the_clean_work": -1.8}}, "agreement": "The methods agree on the sign. In r²SCAN, PBEsol and RPBE it lowers the work of separation of the interface. They span 0.07 eV, or 12% of the largest."}, "with_the_guest_on_the_face_of_the_other_material": {"form": "added, 1.6 Å beyond the outermost plane of the face of Ru", "r²SCAN": {"guest_to_neighbours_A": {"Ru": [2.33, 2.34, 2.34]}, "largest_move_of_the_host_A": 0.16, "guest_Bader_charge_e": 0.56, "change_in_work_function_eV": 0.03, "segregation_energy_eV": -0.66}, "change_in_work_of_separation_eV_per_guest": {"r²SCAN": -0.08, "PBEsol": 0.05, "RPBE": 0.02}, "at_this_coverage": {"r²SCAN": {"J_m2": -0.01, "percent_of_the_clean_work": -0.2}}, "agreement": "In r²SCAN it lowers the work of this parting, which isn't the easiest. In PBEsol and RPBE the value is within 0.05 eV of zero. They span 0.13 eV, or 162% of the largest."}}, "structure": {"about": "The lowest form at the interface, relaxed in r²SCAN, in Å, from the guest outwards. The interface is normal to z.", "cell": [[-5.457, -7.718, 0.0], [11.824, -2.573, 0.0], [-0.055, -0.078, 21.991]], "atoms": "Si 0.00 0.00 0.00; Ru 0.36 0.10 2.39; Mo -0.91 -1.28 -2.01; Mo 0.91 1.31 -2.01; Mo 0.96 -2.50 0.27; Mo -2.69 0.02 0.26; Mo 2.72 -0.01 0.27; Mo -0.89 2.57 0.29; Mo -1.79 1.28 -1.94; Mo 1.81 -1.26 -1.95; Mo -1.77 -2.51 0.27; Mo 1.81 2.55 0.24; Ru -2.23 -1.05 2.55; Ru -2.00 1.66 2.48; Ru 0.00 -2.72 2.55; Ru 0.56 2.86 2.54; Ru 2.54 -1.51 2.52; Ru 2.83 1.29 2.50; Mo -0.02 0.01 -4.22; Mo 0.00 -3.84 -1.96; Mo -3.64 -1.28 -1.96; Mo 3.64 1.30 -1.96; Mo -0.01 3.87 -1.96; Mo -3.61 2.54 0.27; Mo 3.63 -2.55 0.29; Ru -1.23 0.25 4.61; Ru 0.96 -1.35 4.60; Ru 1.24 1.40 4.58; Mo 0.90 -2.56 -4.20; Mo 2.72 0.01 -4.20; Mo -2.75 0.01 -4.19; Mo -0.93 2.59 -4.20; Ru -4.40 0.61 2.51; Mo 2.73 -3.84 -1.95; Mo -2.72 -3.84 -1.98; Mo 4.56 -1.27 -1.95; Mo -4.55 1.30 -1.95; Mo -2.72 3.87 -1.95; Ru -2.49 -3.78 2.41; Mo 4.49 2.61 0.26; Mo -4.50 -2.66 0.25; Mo -1.84 -2.57 -4.21; Mo 1.81 2.59 -4.21; Ru -1.76 4.33 2.57; Ru 2.40 -4.19 2.46; Mo -5.47 -0.02 0.28; Ru -1.52 -2.50 4.68; Mo 5.52 0.11 0.26; Ru 4.98 -0.52 2.54; Ru -1.04 2.95 4.68; Ru 3.46 -0.22 4.64; Ru -4.77 -2.04 2.59; Ru -3.75 -0.83 4.65; Ru -4.30 3.38 2.55; Mo 3.62 -2.55 -4.17; Mo -3.64 2.58 -4.18; Ru -3.53 1.91 4.65; Ru 0.80 -4.08 4.63; Ru 5.41 2.29 2.55; Ru 3.30 -2.92 4.66; Ru 3.77 2.53 4.63; Mo -0.94 -1.28 -6.42; Mo 0.88 1.29 -6.43; Mo 4.53 2.58 -4.20; Mo -4.56 -2.56 -4.19; Ru 0.36 0.13 6.72; Mo -6.36 -1.27 -1.95; Mo 1.79 -1.28 -6.42; Mo 6.37 1.31 -1.98; Mo -1.86 1.29 -6.42; Mo 5.45 0.01 -4.18; Mo -5.47 0.01 -4.18; Ru -4.01 -3.57 4.64; Ru -2.14 -1.03 6.73; Ru -1.94 1.67 6.71; Ru 0.09 -2.66 6.73; Ru 0.55 2.84 6.72; Ru -3.33 4.63 4.63; Ru 2.55 -1.51 6.72; Ru 2.87 1.24 6.68; Ru -6.94 -0.60 2.54; Mo 3.61 1.29 -6.42; Mo -0.03 -3.85 -6.42; Mo -0.03 3.87 -6.42; Mo -3.67 -1.28 -6.43; Ru 5.97 0.85 4.63; Ru -6.03 0.71 4.65; Mo -7.24 -2.50 0.28; Mo 7.24 2.55 0.24; Mo 2.70 -3.85 -6.41; Mo 4.52 -1.28 -6.42; Mo 2.70 3.86 -6.43; Mo -2.76 3.87 -6.42; Mo -4.58 1.30 -6.42; Ru -4.44 0.63 6.70; Ru -2.42 -3.78 6.71; Ru -6.30 -2.03 4.66; Ru -1.74 4.40 6.75; Ru 2.40 -4.20 6.69; Ru 5.06 -0.44 6.70; Ru -4.65 -2.12 6.73; Ru -4.24 3.33 6.73; Mo -0.05 0.00 -8.64; Mo 7.27 2.58 -4.18; Mo -7.29 -2.56 -4.18; Ru 5.36 2.34 6.72; Ru -1.18 0.22 8.84; Ru 0.90 -1.32 8.82; Ru 1.38 1.47 8.79; Mo 0.87 -2.57 -8.64; Mo 2.69 0.01 -8.65; Mo -0.96 2.57 -8.65; Mo -2.78 0.00 -8.65; Mo 6.34 1.30 -6.42; Mo -6.40 -1.28 -6.42; Mo 1.77 2.57 -8.65; Mo -1.87 -2.57 -8.65; Ru -1.50 -2.51 8.92; Ru -1.04 2.95 8.92; Ru 3.52 -0.25 8.83; Ru -3.71 -0.73 8.79; Ru -6.94 -0.58 6.73; Mo 3.60 -2.56 -8.64; Ru -3.52 1.96 8.88; Ru 0.85 -4.08 8.82; Mo -3.68 2.58 -8.66; Ru 3.36 -2.88 8.95; Ru 3.85 2.53 8.88; Mo 4.50 2.58 -8.66; Mo -4.60 -2.57 -8.64; Mo 5.42 0.01 -8.65; Mo -5.50 0.01 -8.65; Ru -4.03 -3.55 8.84; Ru -3.31 4.65 8.82; Ru 5.97 0.81 8.78; Ru -6.04 0.72 8.83; Ru -6.18 -2.11 8.82; Mo -0.95 -1.26 -10.86; Mo 0.77 1.23 -10.89; Mo 1.85 -1.28 -10.87; Mo -1.90 1.31 -10.89; Mo -0.09 -3.85 -10.87; Mo -0.05 3.89 -10.86; Mo 3.55 1.28 -10.90; Mo 7.24 2.58 -8.63; Mo -3.73 -1.38 -10.89; Mo -7.33 -2.56 -8.64; Mo 4.51 -1.25 -10.87; Mo 2.64 -3.89 -10.87; Mo -2.77 3.84 -10.87; Mo 2.69 3.85 -10.89; Mo -4.61 1.26 -10.90; Mo 6.37 1.38 -10.87; Mo -6.46 -1.20 -10.87"}, "run_times": ["relaxations with the learned potential PET-MAD, which propose the guest's sites, 3 runs (128 to 154 atoms): 60 to 420 s each on 16 vCPUs (AMD EPYC, Intel Xeon).", "r²SCAN relaxation, 14 runs (128 to 155 atoms): 150 to 2,762 s each on 8 vCPUs (AMD EPYC, Intel Xeon).", "r²SCAN single point, with a search for lower electronic states, in the DFT code, 8 runs (128 to 154 atoms): 340 to 4,049 s each on 16 vCPUs (AMD EPYC, Intel Xeon).", "r²SCAN single point, with a search for lower electronic states, in the DFT code, 2 runs (128 to 154 atoms): 38 to 91 s each on one H200.", "PBEsol stresses of the perfect crystal, for its lattice, in the DFT code (1 atoms): 5 s on 16 vCPUs (AMD EPYC).", "PBEsol single point, with a search for lower electronic states, in the DFT code, 2 runs (128 to 154 atoms): 271 to 605 s each on 16 vCPUs (AMD EPYC, Intel Xeon).", "PBEsol single point, with a search for lower electronic states, in the DFT code (128 atoms): 25 s on one H200.", "RPBE stresses of the perfect crystal, for its lattice, in the DFT code (1 atoms): 4 s on 16 vCPUs (AMD EPYC).", "RPBE single point, with a search for lower electronic states, in the DFT code, 2 runs (128 to 154 atoms): 193 to 1,498 s each on 16 vCPUs (AMD EPYC, Intel Xeon).", "RPBE single point, with a search for lower electronic states, in the DFT code (128 atoms): 15 s on one H200.", "PBEsol single point, with a search for lower electronic states, in the DFT code, 4 runs (154 to 155 atoms): 26 to 42 s each on one H100.", "RPBE single point, with a search for lower electronic states, in the DFT code, 4 runs (154 to 155 atoms): 27 to 38 s each on one H100.", "r²SCAN relaxation (154 atoms): 15 s on one H200.", "r²SCAN relaxation, 4 runs (154 to 155 atoms): 17 to 19 s each on one H100.", "r²SCAN single point, with a search for lower electronic states, in the DFT code, 2 runs (154 to 155 atoms): 109 to 119 s each on one H100."]}